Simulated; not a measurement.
{"series": "Ions by the loss of Cl from BCl2L (L neutral), in the gas", "what_changes": "the ligand L", "about": "These values are gathered from the members' own records, and the series may have further members that aren't given here. A pair of members is compared in the methods that have both. The methods disagree on it if two put it in opposite orders, each by more than any stated margin, and it's otherwise too close to tell if one is within that margin. Signs are counted likewise. A percentage is null where the mean size is within the margin. Agreement between methods doesn't show that they're right.", "quantities": [{"quantity": "the threshold at 0 K of dissociative attachment, with the electron on what is lost, in eV"}, {"quantity": "the threshold at 0 K of dissociative ionisation, in eV", "methods_and_checks": ["A threshold is the least energy that an electron has to bring for the parts at rest, with no barrier or resonance calculated, and a negative one means that the step gives out energy. Single points in PySCF, in a triple-zeta basis with diffuse functions (quadruple zeta for CCSD(T)), on ωB97X-D3(BJ) structures, with a shared spin–orbit shift and, unless the value is vertical, zero-point energy. A member may never have been made. Each ion has the lowest form that any start reached. Other isomers weren't searched for, and may lie lower. The check that follows covers only the members that are marked as within it. On 16 measured thresholds of dissociative ionisation (of halomethanes, three hydrides and three carbonyls), ωB97M-V is off by a mean of 0.25 eV (2.1%), which passes the limit of 3% that was set beforehand, as do its trends."], "members": [{"member": "e⁻ + BCl2(PH3) → BCl(PH3)⁺ (rearranged) + Cl + 2 e⁻ (L = PH3, phosphine)", "note": "BCl(PH3)⁺ has 1 new B–P contact at a bonding distance (1.93 Å). So this value isn't comparable with an intact ion's.", "ωB97M-V": 11.31, "PBE0-D3(BJ)": 11.38, "r²SCAN-D4": 11.36, "B2GP-PLYP-D3(BJ)": 11.16, "CCSD(T)": 11.22}, {"member": "e⁻ + BCl2(AsH3) → BCl(AsH3)⁺ (rearranged) + Cl + 2 e⁻ (L = AsH3, arsine)", "note": "BCl(AsH3)⁺ has 1 new B–As contact at a bonding distance (2.05 Å). So this value isn't comparable with an intact ion's.", "ωB97M-V": 11.13, "PBE0-D3(BJ)": 11.22, "r²SCAN-D4": 11.23, "B2GP-PLYP-D3(BJ)": 11.02, "CCSD(T)": 11.07}, {"member": "e⁻ + BCl2(NH3) → BCl(NH3)⁺ + Cl + 2 e⁻ (L = NH3, ammine)", "ωB97M-V": 10.87, "PBE0-D3(BJ)": 10.94, "r²SCAN-D4": 10.93, "B2GP-PLYP-D3(BJ)": 10.78, "CCSD(T)": 10.87}, {"member": "e⁻ + BCl2(NMe3) → BCl(NMe3)⁺ + Cl + 2 e⁻ (L = NMe3, trimethylamine)", "ωB97M-V": 10.36, "PBE0-D3(BJ)": 10.39, "r²SCAN-D4": 10.4, "B2GP-PLYP-D3(BJ)": 10.25, "CCSD(T)": 10.37}, {"member": "e⁻ + BCl2(OH2) → BCl(OH2)⁺ (rearranged) + Cl + 2 e⁻ (L = OH2, aqua)", "note": "BCl(OH2)⁺ has 1 new B–O contact at a bonding distance (1.46 Å). So this value isn't comparable with an intact ion's.", "ωB97M-V": 11.0, "PBE0-D3(BJ)": 11.05, "r²SCAN-D4": 11.06, "B2GP-PLYP-D3(BJ)": 10.9, "CCSD(T)": 11.0}], "agreement": {"margin": 0.05, "all methods": {"on_each_member's_sign": {"agree": 5, "disagree": 0}, "on_each_pair's_order": {"agree": 10, "disagree": 0}}, "PBE0-D3(BJ) against ωB97M-V": {"on_each_member's_sign": {"agree": 5, "disagree": 0}, "on_each_pair's_order": {"agree": 10, "disagree": 0}, "mean_difference": 0.062, "mean_absolute_difference_as_percent_of_the_mean_size": 0.6, "mean_absolute_difference_in_changes_between_members_as_percent_of_their_mean_size": 6.5}, "r²SCAN-D4 against ωB97M-V": {"on_each_member's_sign": {"agree": 5, "disagree": 0}, "on_each_pair's_order": {"agree": 10, "disagree": 0}, "mean_difference": 0.062, "mean_absolute_difference_as_percent_of_the_mean_size": 0.6, "mean_absolute_difference_in_changes_between_members_as_percent_of_their_mean_size": 6.0}, "B2GP-PLYP-D3(BJ) against ωB97M-V": {"on_each_member's_sign": {"agree": 5, "disagree": 0}, "on_each_pair's_order": {"agree": 10, "disagree": 0}, "mean_difference": -0.112, "mean_absolute_difference_as_percent_of_the_mean_size": 1.0, "mean_absolute_difference_in_changes_between_members_as_percent_of_their_mean_size": 6.0}, "CCSD(T) against ωB97M-V": {"on_each_member's_sign": {"agree": 5, "disagree": 0}, "on_each_pair's_order": {"agree": 10, "disagree": 0}, "mean_difference": -0.028, "mean_absolute_difference_as_percent_of_the_mean_size": 0.3, "mean_absolute_difference_in_changes_between_members_as_percent_of_their_mean_size": 12.0}}}, {"quantity": "the threshold at 0 K of dissociative attachment, with the electron on what remains, in eV"}]}